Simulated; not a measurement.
{"formula": "CaCu3Cr2Sb2O12", "space_group": "Pn-3", "property": "refractive index and optical absorption", "method": {"name": "r²SCAN+U by independent particles, moved to HSE06's gap, without excitons, local fields, phonons or spin–orbit coupling", "program": "dft", "known_error": "We have no test on magnets, and in our tests on 54 other crystals with direct gaps over 1.2 eV, it missed the refractive index measured below the gap by 3% on average."}, "notes": ["The onsets share the error of HSE06's gap. In our tests on 44 magnetic insulators of 3d metals, HSE06 missed the measured gap, mostly an edge of absorption, by 0.7 eV on average, and was usually too wide.", "Coordinates of k are in the reciprocal axes of the conventional cell.", "The remaining notes are on the crystal's structure and ground state.", "r²SCAN binds monovalent Cu in oxides too weakly against divalent Cu and the metal, by about 0.1 eV for each Cu atom in our test against measurement. So it makes Cu₂O unstable against CuO and Cu, though the real one is stable.", "r²SCAN+U can choose the wrong magnetic order, or give one to a crystal that really has none."], "caution": "Some of these results are doubtful; see the notes after them.", "values": {"refractive_index_at_long_wavelengths": 2.11, "electronic_permittivity": 4.47, "refractive_index_at_589_nm": 2.18, "abbe_number": 21, "onset_of_direct_absorption_at_1_per_μm_eV": 3.34, "onset_above_band_gap_eV": 0.05, "onset_of_direct_absorption_at_10_per_μm_eV": 4.01, "direct_absorption_at_589_nm_per_μm": 0, "efficiency_of_an_ideal_solar_cell_0.5_μm_thick_by_direct_absorption_percent": 2.0}, "structure": {"origin_choice": 2, "cell": {"a": 7.458}, "sites": [["Ca", "2a", 0.25, 0.25, 0.25], ["Cu", "6d", 0.25, 0.75, 0.75], ["Cr", "4b", 0, 0, 0], ["Sb", "4c", 0.5, 0.5, 0.5], ["O", "24h", 0.0542, 0.5737, 0.7504]], "relaxed_in": "r²SCAN+U (U = 1 eV on Cr)", "starting_structure": "a calculated one from the Open Quantum Materials Database"}, "ground_state": {"method": "r²SCAN+U", "program": "dft", "energy_above_hull_meV_per_atom": 12, "magnetic_order": "ferrimagnetic"}, "notes_on_the_results": {"notes": ["Every transition is moved up by 1.82 eV, which makes the least direct gap 3.33 eV, as in HSE06. The band gap in HSE06 is 3.29 eV, and without phonons nothing is absorbed between the two.", "The transition across r²SCAN+U's least direct gap, at a point near k = (0.17, 0, 0), is weak: its Kane energy 2|p|²/m is 0.04 eV, as a mean over polarisations. That is summed over the 3 transitions within about 0.03 eV of the lowest. The first transition at that point whose mean Kane energy is 1 eV or more lies 1.65 eV higher.", "Up to 10 eV, the mean ε₂, smoothed by 0.1 eV, has peaks of 2.1 at 4.2 eV, 3.2 at 5.9 eV, 4.1 at 7.0 eV and 3.9 at 9.4 eV.", "The shift exceeds the gap that it corrects, so the strength of the absorption near the edge is uncertain. Where that absorption is strong, the index is uncertain too, even at long wavelengths. In a magnet one shift for all transitions is crude, and those within an ion's own shell, which colour many such crystals, are missing. If p, d or f levels of Sb form a band edge, spin–orbit coupling mixes them, which can brighten a weak or forbidden transition, though not one that parity forbids.", "The remaining notes are on the crystal's structure and ground state.", "The crystal has moments on Cu, which has no U, and in our tests on such compounds the gap in r²SCAN+U was typically a third of HSE06's."]}, "run_times": {"this_property": ["HSE06 single point with band energies (40 atoms, 3×3×3 k-mesh, bands at 4 k-points, spin-polarised): 48 s on 32 vCPUs (AMD EPYC).", "r²SCAN+U single point with independent-particle optics (40 atoms, 5×5×5 k-mesh, 329 bands, k·p interpolation between the k-points, spin-polarised): 75 s on 16 vCPUs (AMD EPYC).", "r²SCAN+U single point with independent-particle optics (40 atoms, 5×5×5 k-mesh, 1 k-point for the optics, 83 empty bands, spin-polarised): 57 s on 16 vCPUs (AMD EPYC).", "Together these used 61 vCPU-minutes."]}}